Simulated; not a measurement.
{"formula": "Sr2InSnN", "space_group": "P2_1/m", "property": "plasma frequency and Fermi velocity", "method": {"name": "r²SCAN+rVV10", "program": "The DFT code and BoltzTraP2 26.3.1", "known_error": "In our tests on 28 metals, its plasma frequencies missed the measured ones by 13% in the median and were mostly too high, most of all in the magnets Fe and FeSn, at 1.7 and 2.6 times the measured."}, "notes": ["BoltzTraP2 interpolated the bands from 1568 irreducible k-points. The sums over the Fermi surface are at 300 K, without spin–orbit coupling. The plasma frequency is Drude's, unscreened. All electrons are taken to have one mean free path λ, which isn't calculated. Correlations that make electrons heavier are left out."], "caution": "Some of these results are doubtful; see the notes after them.", "structure": {"cell": {"a": 7.392, "b": 4.355, "c": 8.838, "beta": 107.87}, "sites": [["Sr", "2e", 0.1777, 0.25, 0.3669], ["Sr", "2e", 0.1856, 0.25, 0.9649], ["In", "2e", 0.542, 0.25, 0.7557], ["Sn", "2e", 0.6945, 0.25, 0.3049], ["N", "2e", 0.8412, 0.25, 0.8341]], "relaxed_in": "r²SCAN+rVV10", "starting_structure": "a calculated one from the Open Quantum Materials Database"}, "values": {"plasma_frequency_eV": 0.51, "rms_fermi_velocity_1e5_m_per_s": 2.61, "resistivity_times_mean_free_path_1e-16_ohm_m2": 592, "lowest_plasma_frequency_eV": 0.24, "highest_plasma_frequency_eV": 0.78, "resistivity_times_mean_free_path_along_best_axis_1e-16_ohm_m2": 308, "resistivity_times_mean_free_path_along_worst_axis_1e-16_ohm_m2": null}, "ground_state": {"method": "r²SCAN+rVV10", "program": "dft", "energy_above_hull_meV_per_atom": 59, "magnetic_order": "none"}, "notes_on_the_results": {"notes": ["The plasma frequency is 0.78 eV along b, 0.34 along [101] and 0.24 at 11° from [10−1], with a root mean square of 0.51. On their own k-mesh, these sums have 0.040 states per eV and atom at the Fermi level.", "The resistivity times λ is 308 × 10⁻¹⁶ Ω m² along b, 817 at 4° from [101] and 1700 at 7° from [10−1], with a harmonic mean of 592. A product of over 999 isn't given as a value, since it is only rough, and the k-mesh's noise can make it far too low.", "In this method it has few carriers, whose number rests on a slight overlap of the bands, so these figures are only rough.", "The remaining notes are on the crystal's structure and ground state.", "The ground state's bands, in r²SCAN+rVV10, touch or overlap only slightly, and that functional can close a real gap."]}, "run_times": {"this_property": ["r²SCAN+rVV10 single point with band energies, 7 runs (10 atoms, 168 k-points): from 13 s (bands at 84 k-points) to 43 s (bands at 1,568 k-points) on 16 vCPUs, summing to 2.5 min.", "BoltzTraP2, band interpolation and Boltzmann transport, 4 runs (10 atoms, 4 bands): from 2 s (84 irreducible k-points) to 9 s (1,568 irreducible k-points) on 4 vCPUs (AMD EPYC), summing to 16 s.", "Together these used 41 vCPU-minutes."]}}